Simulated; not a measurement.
{"formula": "SrCu2F8", "space_group": "I-4", "property": "lattice thermal conductivity", "of": {"temperature_K": 600}, "method": {"name": "the phonons' Boltzmann equation with three-phonon, four-phonon and isotope scattering, and wave-like tunnelling between branches, on forces from r²SCAN", "program": "The DFT code, phono3py 4.13 and FourPhonon 1.3, with our own scripts for the force constants", "known_error": "In our tests near 300 K, some in PBEsol, crystals that were too anharmonic for this method or had imaginary modes came out at 0.3 to 4 times the measured value."}, "notes": ["The crystal is taken as perfectly ordered, and any mixing of its elements on one kind of site, as in a solid solution, would usually lower the conductivity, and greatly if their masses differ widely.", "An element's sites are numbered in the order in which the structure lists them.", "Wavevectors q are in the reciprocal axes of the conventional cell.", "The remaining notes are on the crystal's structure and ground state.", "In our tests on oxides and fluorides of Cu or Ag that is beyond divalent, the gap in r²SCAN was typically 45 to 65% narrower than HSE06's, which may itself be too wide."], "caution": "Some of these results are doubtful; see the notes after them.", "values": {"conductivity_W_per_m_K": null}, "structure": {"cell": {"a": 9.149, "c": 6.821}, "sites": [["Sr", "2a", 0, 0, 0], ["Sr", "2c", 0, 0.5, 0.25], ["Cu", "8g", 0.1591, 0.2168, 0.622], ["F", "8g", 0.0174, 0.8296, 0.7004], ["F", "8g", 0.0506, 0.7799, 0.2781], ["F", "8g", 0.1, 0.3878, 0.5458], ["F", "8g", 0.1647, 0.2489, 0.0295]], "relaxed_in": "r²SCAN", "starting_structure": "a guess, made by putting other elements into a known structure and scaling its cell"}, "ground_state": {"method": "r²SCAN", "program": "dft", "energy_above_hull_meV_per_atom": 50, "magnetic_order": "none"}, "notes_on_the_results": {"notes": ["The conductivity isn't settled, since at 600 K the calculated widths of its phonons are on average 20.8% of their frequencies, counting none as over 100%, and we trust this perturbation theory only up to 8%. Without four-phonon scattering, whose calculated rates are unsure once they are so high, the mean width would be 11.9%. The fitted force constants give no imaginary phonon.", "The solution itself came to 0.63 W/(m K), as a mean over directions. That and the figures below may be far off, and count as no values. In our tests, crystals that were too anharmonic mostly came out at 0.4 to 0.9 times their measured conductivities, but CuI at 4 times. The force constants were fitted to the forces in 70 randomly displaced supercells, with Born charges found by perturbation theory with r²SCAN.", "By direction, the solution came to 0.70 W/(m K) in the plane of a and b, and 0.48 along c.", "The heat capacity is 3.01 MJ/(m³ K). In displacements as large as classical thermal motion's, the cubic forces are 27% of the harmonic ones. The strongest bonds set that figure, which says little of a loosely held atom. Over all the modes, most of which carry little heat, the phonons' widths are on average 20.8% of their frequencies, and would be 11.9% without four-phonon scattering. Four-phonon collisions make 37% of the scattering of those that carry the heat.", "Half of the heat is carried by phonons below 35 cm⁻¹, and nine tenths below 264, in a spectrum that reaches 716 and whose widest gap runs from 359 to 518. Half is carried by free paths of over 0.62 nm, in modes that hold 0.90% of the heat capacity. Half is carried by phonons that are faster than 1.4 km/s, and half by those that live longer than 0.42 ps. These medians follow whichever modes still carry the heat, so more scattering can raise them.", "By frequency, in steps of 50 cm⁻¹ from zero, the shares of the heat are 62, 16, 6, 3, 2 and 6%, with 4% above 300. By branch, counted from the lowest at each wavevector, the first 6 carry 16, 21, 27, 3, 3 and 2%, and the other 60 together 29%.", "These are the 8 modes with the largest shares of the heat on this mesh of 250 wavevectors, each with its number of equivalent wavevectors, its frequency, speed and lifetime, and their joint share: branch 3 at q = (1/5, 0, 0), ×4, 25 cm⁻¹, 3.3 km/s, 1.9 ps, 10.1%; branch 3 at q = (0, 0, 1/5), ×2, 29 cm⁻¹, 2.8 km/s, 1.4 ps, 4.0%; branch 3 at q = (1/5, 0, 1/5), ×8, 36 cm⁻¹, 2.4 km/s, 0.59 ps, 3.6%; branch 2 at q = (1/5, 0, 1/5), ×8, 21 cm⁻¹, 1.8 km/s, 0.97 ps, 3.2%; branch 3 at q = (1/5, 1/5, 0), ×4, 35 cm⁻¹, 3.1 km/s, 0.68 ps, 3.0%; branch 2 at q = (1/5, 0, 0), ×4, 12 cm⁻¹, 1.7 km/s, 2.0 ps, 3.0%; branch 1 at q = (1/5, 0, 0), ×4, 9 cm⁻¹, 1.7 km/s, 1.7 ps, 2.5%; branch 2 at q = (1/5, 1/5, 0), ×4, 17 cm⁻¹, 1.7 km/s, 1.8 ps, 2.4%. The modes nearest Γ also stand for the longer waves that the mesh misses, so their shares, and those of the lowest frequencies, depend on the mesh. The four-phonon rates are sampled at random, so the lifetime and share of a mode that is scattered mostly that way can be far off.", "It would be 8% higher without four-phonon scattering, the same with one isotope of each element, and the same by relaxation times, which treat every collision as resisting the flow. Tunnelling between modes gives 88% of it, or 0.55 W/(m K), which is left out of the shares of the heat above. In grains of 100 nm, whose walls scatter every phonon, it is 0.63 W/(m K), or 100% as much. That includes 0.55 W/(m K) of tunnelling, which was calculated again with the walls' scattering added to the modes' widths. Of the heat in those grains, tunnelling aside, half is carried below 35 cm⁻¹ and nine tenths below 264, and the lowest three branches carry 63%. With tunnelling, the conductivity within such a grain is 0.70 W/(m K) along a, 0.70 along b and 0.48 along c. Tunnelling isn't calculated again for the mean values without four-phonon scattering and with one isotope of each element, but is held at 0.55 W/(m K).", "By the fitted force constants, the lowest optical mode at Γ is 44 cm⁻¹, with 65% of its kinetic energy on F (18% on F1 and 18% on F4) and 30% on Cu; and the lowest mode of the waves that double the cell, at q = (1/2, 1/2, 0), is 16 cm⁻¹, with 51% of its kinetic energy on F (15% on F2 and 13% on F3), 27% on Cu and 23% on Sr (13% on Sr1). Under 40 cm⁻¹ the fit can be off by tens of cm⁻¹, and can hide a weak instability. A mode can be low because its atoms are heavy, so these shares needn't show which atom is held most loosely.", "At 600 K its phonons are strongly damped. Heat then also shifts their frequencies, which is left out, and can change the value by a third or more.", "In its harmonic spectrum, by frozen waves, a mode at Γ or on the zone's boundary is too soft, beside the calculation's noise, to be sure of its frequency or that it's real."]}, "run_times": {"this_property": ["Drawing of randomly displaced supercells: 3 s on 4 vCPUs (Intel Xeon).", "r²SCAN single point, 74 runs: from 13 s (66 atoms, 2×2×2 k-mesh) to 1.9 min (110 atoms, 9 k-points) on 16 vCPUs, summing to 46 min.", "r²SCAN DFPT permittivity and Born charges with their ground state (22 atoms, 4×4×4 k-mesh, further k-points of its own for the field's response): 27 s on 16 vCPUs (Intel Xeon).", "phono3py and FourPhonon, phonon Boltzmann transport with three-phonon scattering and randomly sampled four-phonon processes, after a fit of force constants to given forces (22 atoms, 250 three-phonon q-points): 4.5 min on 16 vCPUs (AMD EPYC).", "Together these used 14 vCPU-hours."]}}